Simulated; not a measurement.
{"formula": "Lu3Y13O24", "space_group": "C2", "property": "refractive index and optical absorption", "method": {"name": "r²SCAN by independent particles, moved to HSE06's gap, without excitons, local fields, phonons or spin–orbit coupling", "program": "dft", "known_error": "In our tests on 54 crystals with direct gaps over 1.2 eV, it missed the refractive index measured below the gap by 3% on average, while Abbe numbers were about a quarter too high, and absorption near the edge was often only half the measured."}, "notes": ["r²SCAN puts lutetium's filled 4f level too high, so it may form the valence top here or mix into it, where a real crystal's doesn't.", "The remaining notes are on the crystal's structure and ground state.", "The gap in r²SCAN is typically 20 to 30% too narrow, by our tests."], "structure": {"cell": {"a": 14.93, "b": 10.558, "c": 10.562, "beta": 134.95}, "sites": [["Lu", "2a", 0, 0, 0], ["Lu", "4c", 0.2496, 0.0335, 0.5321], ["Y", "2a", 0, 0.502, 0], ["Y", "2b", 0, 0.0647, 0.5], ["Y", "2b", 0, 0.5656, 0.5], ["Y", "4c", 0.0315, 0.2825, 0.7822], ["Y", "4c", 0.033, 0.7838, 0.2826], ["Y", "4c", 0.2493, 0.0328, 0.0323], ["Y", "4c", 0.2483, 0.2821, 0.2506], ["Y", "4c", 0.2503, 0.784, 0.2519], ["O", "4c", 0.1067, 0.1515, 0.0104], ["O", "4c", 0.1088, 0.4128, 0.7073], ["O", "4c", 0.1105, 0.6533, 0.2095], ["O", "4c", 0.1107, 0.9132, 0.5118], ["O", "4c", 0.1187, 0.8817, 0.9805], ["O", "4c", 0.1209, 0.6857, 0.7612], ["O", "4c", 0.1217, 0.1824, 0.4787], ["O", "4c", 0.1215, 0.3848, 0.2653], ["O", "4c", 0.1516, 0.1425, 0.7814], ["O", "4c", 0.151, 0.9285, 0.2814], ["O", "4c", 0.1516, 0.4231, 0.0222], ["O", "4c", 0.1528, 0.6403, 0.5207]], "relaxed_in": "r²SCAN", "starting_structure": "a guess, made by putting other elements into another crystal's structure, and relaxing or resizing it with learned potentials"}, "values": {"refractive_index_at_long_wavelengths": 1.89, "electronic_permittivity": 3.58, "refractive_index_at_589_nm": 1.92, "birefringence_at_long_wavelengths": 0.001, "birefringence_at_589_nm": 0.002, "abbe_number": 46, "onset_of_direct_absorption_at_1_per_μm_eV": 5.7, "onset_above_band_gap_eV": 0.1, "onset_of_direct_absorption_at_10_per_μm_eV": 6.48, "direct_absorption_at_589_nm_per_μm": 0, "efficiency_of_an_ideal_solar_cell_0.5_μm_thick_by_direct_absorption_percent": 0.0}, "ground_state": {"method": "r²SCAN", "program": "dft", "energy_above_hull_meV_per_atom": 2, "magnetic_order": "none"}, "notes_on_the_results": {"notes": ["Every transition is moved up by 1.09 eV, which makes the least direct gap 5.62 eV, as in HSE06. The band gap in HSE06 is 5.59 eV, and without phonons nothing is absorbed between the two.", "The transition across r²SCAN's least direct gap, at Γ, is allowed: its Kane energy 2|p|²/m is 1.60 eV, as a mean over polarisations. That is summed over the 2 transitions within about 0.03 eV of the lowest.", "Some polarisation reaches 1 per μm at 5.65 eV, and at 5.74 eV all of them do, a spread of 0.08 eV. The first polarisation lies at 14° from c and the last at 61° from a, 88° apart.", "Up to 13 eV, the mean ε₂, smoothed, has a peak of 5.3 at 11.3 eV.", "The onsets share the error of HSE06's gap. In our tests on crystals other than halides to which it gave 4 to 6 eV, HSE06 missed 14 measured band gaps by 0.4 eV on average, nearly always too narrow, and 28 edges of absorption by as much, either way."]}, "run_times": {"this_property": ["HSE06 single point with band energies (40 atoms, 2×2×2 k-mesh, bands at 2 k-points): 72 s on 16 vCPUs (AMD EPYC).", "r²SCAN single point with independent-particle optics, 2 runs (40 atoms, 3×3×3 k-mesh): 59 s (1 k-point for the optics, 157 empty bands) and 19 min (204 empty bands) on 16 vCPUs (AMD EPYC).", "Together these used 5.7 vCPU-hours."]}}